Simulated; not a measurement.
{"material": "amorphous Al₀.₈Er₀.₂O₁.₅ on Si", "family": "amorphous insulators on silicon, germanium and other cubic channels", "design": {"channel": "Si", "host": "Al", "guest": "Er", "share": 0.2, "nitrogen": 0}, "what": "one periodic stack of amorphous Al₀.₈Er₀.₂O₁.₅ and Si(001), with two interfaces", "formula": "Al40Er10O91Si88", "method": "A stack is periodic, with two abrupt interfaces on Si(001), and has no native oxide, interlayer, hydrogen or fixed charge. The insulator has just enough extra anions to take the electrons of the faces' cut bonds. The insulator was melted and quenched between the faces by the learned potential PET-MAD, with every mass set to 25 u, under restraints that keep the channel whole, its back bonds free of anions, the anions apart and the film unpolarised. Then r²SCAN relaxed it for up to about eight steps at one k-point, with the channel's inner planes held, and lined up the two sides by the potentials at their atoms. The insulator's edges are medians over 6 cells of the glass alone, which PET-MAD quenched and r²SCAN relaxed. They are from PBE0 with 1/ε∞ of exact exchange, in one snapshot of PET-MAD's zero-point and 300 K vibrations. The channel's edges are HSE06's at r²SCAN's lattice, with the valence edge raised as spin–orbit coupling raises r²SCAN's. The code is our DFT code, but for the channel's lattice and spin–orbit shift and the glass's ε∞, which are VASP's.", "check_against_measurements": {"summary": "This method failed its check, against internal photoemission from one group on 12 channels and photoemission from seven groups on silicon. Between channels, a change in the insulator's conduction edge over the channel's valence edge was 0.68 eV off (root mean square), where 0.5 was allowed and predicting no change gives 0.70. A change of insulator was 0.69 eV off for electrons, against 0.64, and 0.87 for holes, against 0.92. Without silica, both were about twice as far off as predicting no change. Against internal photoemission, the conduction edges of insulators other than silica lay 0.5 eV too low on silicon, on average, and 0.5 eV too high on germanium. Barriers for holes were 0.7 eV too high on average, and Al₂O₃'s and HfO₂'s on silicon 0.9 to 2.3 eV too high. Nine of the alloy channels weren't compared, SiGe among them. The channel's gap, which the barrier for electrons subtracts, is unchecked, as are the density, the permittivity and the bonds.", "properties": {}}, "known_limit": "Where our DFT code holds a lanthanide's 4f shell in the core, it uses pslibrary's PAW files with an added f projector. That projector was set by agreement with VASP, so a repeat in VASP isn't wholly independent.", "caveats": ["The potential feels no long-range field, and it sets where the ions near the interface end up, and so the interface's dipole. Melting eight pairs again in r²SCAN moved their mean barriers by up to 0.7 eV, and the standard errors leave that out.", "A stack has a gap if r²SCAN gives it over 0.3 eV at its one k-point. The others are averaged in, and the mean is unsound if they are the majority.", "The learned potential treated Er as Y. DFT has Er with its 4f shell in the core, so the edges leave out any 4f levels.", "By our own rule, a cell is partly crystallised if its cations' strongest Bragg peak is over half a perfect crystal's. Glassy ones have 0.15 to 0.4 of it, and some lie between.", "The hybrid's gaps of these glasses can miss those of real films by about 2 eV either way. Silica's is 9.9 eV against a measured 8.9 (Afanas'ev and Stesmans, 2000)."], "why_null": "On silicon, melts by this potential put the conduction edges of Al₂O₃, AlN and ZrO₂ 0.9 to 1.7 eV below those from internal photoemission, so such melts' barriers are left null where the cations are mostly Al or mostly Zr.", "against_photoemission": "This very pair wasn't compared. In the check's Al₂O₃ on Si, the insulator's conduction edge over the channel's valence edge is 1.37 eV below the median of 4 series of measurements (whose values span 0.6 eV), and the barrier for holes is 1.87 eV above the median of 6 series of measurements (whose values span 1.0 eV). This design may miss by another amount.", "this_stack": {"electron_barrier_ev": null, "hole_barrier_ev": null, "r2scan_gap_at_one_k_point_ev": 1.226}, "mean_of_all_stacks": {"electron_barrier_ev": null, "hole_barrier_ev": null, "percent_with_a_gap": 100.0}, "partly_crystallised": false, "strongest_bragg_peak_of_the_cations": 0.26, "mean_atom_of_the_channel_faces": {"bonds_to_insulator_anions": 2.0, "bonds_to_insulator_cations": 0.0, "bonds_along_the_face": 0.0, "share_with_under_four_bonds": 0.0}, "largest_force_left_ev_angstrom": 0.059, "quench_ps": 13.8, "structure_from_learned_potential": {"lattice_angstrom": [[10.88, 0.0, 0.0], [0.0, 10.88, 0.0], [0.0, 0.0, 31.572]], "sites_fractional": [["Si", 0.9625, 0.968, 0.4355], ["Si", 0.2563, 0.2725, 0.4299], ["Si", 0.0207, 0.5293, 0.4277], ["Si", 0.2228, 0.7398, 0.4318], ["Si", 0.5081, 0.0236, 0.4336], ["Si", 0.7105, 0.239, 0.441], ["Si", 0.4681, 0.4732, 0.426], ["Si", 0.7604, 0.753, 0.4303], ["Si", 0.1215, 0.3809, 0.3858], ["Si", 0.3664, 0.1239, 0.3892], ["Si", 0.1165, 0.8812, 0.3893], ["Si", 0.3652, 0.6279, 0.3884], ["Si", 0.622, 0.3711, 0.3885], ["Si", 0.8623, 0.1281, 0.3963], ["Si", 0.6195, 0.8767, 0.3916], ["Si", 0.8701, 0.6227, 0.3855], ["Si", 0.9929, 0.2454, 0.3478], ["Si", 0.2461, 0.9992, 0.3455], ["Si", 0.999, 0.7507, 0.3445], ["Si", 0.2494, 0.5013, 0.3431], ["Si", 0.4963, 0.2469, 0.3451], ["Si", 0.7484, 0.001, 0.3475], ["Si", 0.4983, 0.7506, 0.3466], ["Si", 0.7464, 0.4948, 0.3447], ["Si", 0.125, 0.125, 0.3015], ["Si", 0.375, 0.375, 0.3015], ["Si", 0.125, 0.625, 0.3015], ["Si", 0.375, 0.875, 0.3015], ["Si", 0.625, 0.125, 0.3015], ["Si", 0.875, 0.375, 0.3015], ["Si", 0.625, 0.625, 0.3015], ["Si", 0.875, 0.875, 0.3015], ["Si", 0.0, 0.0, 0.2585], ["Si", 0.25, 0.25, 0.2585], ["Si", 0.0, 0.5, 0.2585], ["Si", 0.25, 0.75, 0.2585], ["Si", 0.5, 0.0, 0.2585], ["Si", 0.75, 0.25, 0.2585], ["Si", 0.5, 0.5, 0.2585], ["Si", 0.75, 0.75, 0.2585], ["Si", 0.125, 0.375, 0.2154], ["Si", 0.375, 0.125, 0.2154], ["Si", 0.125, 0.875, 0.2154], ["Si", 0.375, 0.625, 0.2154], ["Si", 0.625, 0.375, 0.2154], ["Si", 0.875, 0.125, 0.2154], ["Si", 0.625, 0.875, 0.2154], ["Si", 0.875, 0.625, 0.2154], ["Si", 0.0, 0.25, 0.1723], ["Si", 0.25, 0.0, 0.1723], ["Si", 0.0, 0.75, 0.1723], ["Si", 0.25, 0.5, 0.1723], ["Si", 0.5, 0.25, 0.1723], ["Si", 0.75, 0.0, 0.1723], ["Si", 0.5, 0.75, 0.1723], ["Si", 0.75, 0.5, 0.1723], ["Si", 0.125, 0.125, 0.1292], ["Si", 0.375, 0.375, 0.1292], ["Si", 0.125, 0.625, 0.1292], ["Si", 0.375, 0.875, 0.1292], ["Si", 0.625, 0.125, 0.1292], ["Si", 0.875, 0.375, 0.1292], ["Si", 0.625, 0.625, 0.1292], ["Si", 0.875, 0.875, 0.1292], ["Si", 0.0075, 0.9938, 0.0878], ["Si", 0.2534, 0.2489, 0.0871], ["Si", 0.0032, 0.4987, 0.0843], ["Si", 0.2535, 0.7469, 0.0852], ["Si", 0.5038, 0.9987, 0.0836], ["Si", 0.7535, 0.2487, 0.0856], ["Si", 0.5053, 0.4955, 0.0868], ["Si", 0.7482, 0.7552, 0.0861], ["Si", 0.1357, 0.3718, 0.0423], ["Si", 0.384, 0.1358, 0.0423], ["Si", 0.1328, 0.8761, 0.0419], ["Si", 0.3816, 0.6187, 0.044], ["Si", 0.6309, 0.3743, 0.0416], ["Si", 0.8878, 0.1222, 0.0469], ["Si", 0.6354, 0.8809, 0.0382], ["Si", 0.8805, 0.6375, 0.0439], ["Si", 0.0264, 0.2252, 0.0024], ["Si", 0.2413, 0.0275, 0.0021], ["Si", 0.9834, 0.7788, 0.998], ["Si", 0.279, 0.477, 0.999], ["Si", 0.4899, 0.2738, 0.9957], ["Si", 0.789, 0.9975, 0.998], ["Si", 0.5191, 0.7292, 0.0018], ["Si", 0.7378, 0.5282, 0.0044], ["Er", 0.9754, 0.7584, 0.5146], ["Al", 0.657, 0.1183, 0.8379], ["O", 0.7951, 0.5098, 0.9555], ["O", 0.7491, 0.8383, 0.8338], ["Al", 0.9112, 0.8518, 0.823], ["Al", 0.5882, 0.4431, 0.5827], ["O", 0.3366, 0.1699, 0.7024], ["O", 0.8018, 0.2088, 0.6439], ["O", 0.5493, 0.7919, 0.6932], ["Al", 0.332, 0.2444, 0.7531], ["O", 0.2285, 0.8296, 0.81], ["O", 0.4308, 0.431, 0.601], ["O", 0.8373, 0.0767, 0.7102], ["O", 0.3075, 0.7113, 0.7286], ["O", 0.579, 0.2279, 0.8692], ["O", 0.6531, 0.2904, 0.5708], ["Al", 0.0927, 0.4731, 0.8575], ["Al", 0.3965, 0.975, 0.6016], ["Er", 0.5208, 0.4065, 0.6746], ["O", 0.992, 0.4705, 0.4735], ["O", 0.9561, 0.2521, 0.5081], ["O", 0.2406, 0.0157, 0.6224], ["O", 0.2954, 0.9751, 0.9572], ["Al", 0.8811, 0.3872, 0.93], ["Al", 0.8142, 0.367, 0.6305], ["O", 0.439, 0.9788, 0.4755], ["Al", 0.6031, 0.4132, 0.7615], ["Er", 0.1158, 0.9811, 0.9156], ["O", 0.0012, 0.4741, 0.9049], ["O", 0.1981, 0.2613, 0.4786], ["O", 0.5099, 0.7885, 0.7842], ["O", 0.7005, 0.3197, 0.7221], ["O", 0.7696, 0.3071, 0.9021], ["Al", 0.8657, 0.9377, 0.7379], ["Al", 0.8066, 0.2782, 0.5376], ["O", 0.6236, 0.6211, 0.9842], ["O", 0.4499, 0.3576, 0.7492], ["O", 0.5953, 0.0716, 0.7211], ["O", 0.9417, 0.2864, 0.7558], ["O", 0.2051, 0.3445, 0.7557], ["O", 0.8956, 0.895, 0.9827], ["Al", 0.2084, 0.1946, 0.8379], ["Al", 0.0733, 0.3538, 0.4981], ["Er", 0.2968, 0.5183, 0.7387], ["Al", 0.0728, 0.3331, 0.7854], ["O", 0.0017, 0.907, 0.7088], ["O", 0.8899, 0.379, 0.5805], ["O", 0.018, 0.8635, 0.8648], ["O", 0.2632, 0.7881, 0.478], ["Al", 0.673, 0.6121, 0.9265], ["O", 0.8746, 0.8444, 0.4473], ["O", 0.9598, 0.2901, 0.9633], ["Al", 0.2746, 0.4296, 0.6271], ["Al", 0.6725, 0.1708, 0.9199], ["O", 0.0923, 0.1466, 0.683], ["O", 0.6634, 0.0272, 0.6131], ["Al", 0.2295, 0.1495, 0.6575], ["Er", 0.6462, 0.7663, 0.5679], ["O", 0.9772, 0.6207, 0.5645], ["O", 0.2139, 0.5349, 0.958], ["O", 0.5085, 0.7583, 0.5137], ["Al", 0.4424, 0.7978, 0.7341], ["O", 0.9315, 0.9892, 0.6293], ["O", 0.7016, 0.7622, 0.9161], ["O", 0.1045, 0.649, 0.4441], ["O", 0.2416, 0.8299, 0.8986], ["O", 0.6112, 0.5077, 0.8938], ["Al", 0.1558, 0.7759, 0.8554], ["Al", 0.0283, 0.4769, 0.5786], ["O", 0.0893, 0.5714, 0.7254], ["O", 0.8259, 0.8216, 0.5513], ["O", 0.3281, 0.4687, 0.6767], ["O", 0.001, 0.993, 0.485], ["Al", 0.1713, 0.9631, 0.5743], ["O", 0.1441, 0.6214, 0.8725], ["O", 0.1232, 0.1037, 0.5522], ["Al", 0.4459, 0.0476, 0.7061], ["O", 0.552, 0.2155, 0.9552], ["O", 0.5063, 0.5154, 0.4724], ["O", 0.9114, 0.4128, 0.6741], ["O", 0.6976, 0.0354, 0.8853], ["O", 0.6779, 0.4631, 0.6314], ["O", 0.2247, 0.0756, 0.873], ["O", 0.9229, 0.9841, 0.7879], ["Al", 0.3835, 0.8581, 0.5063], ["O", 0.778, 0.181, 0.8123], ["O", 0.9205, 0.661, 0.6658], ["Er", 0.2785, 0.2293, 0.5535], ["Al", 0.5779, 0.1686, 0.6038], ["Al", 0.8498, 0.3842, 0.7259], ["Al", 0.9754, 0.0474, 0.6788], ["Al", 0.6946, 0.1685, 0.6933], ["O", 0.0268, 0.4814, 0.8061], ["O", 0.4874, 0.8939, 0.8825], ["O", 0.9871, 0.7409, 0.7884], ["O", 0.1397, 0.3974, 0.5472], ["O", 0.0599, 0.189, 0.813], ["O", 0.5706, 0.2263, 0.6557], ["O", 0.3617, 0.9429, 0.7398], ["O", 0.6117, 0.126, 0.4468], ["Er", 0.1619, 0.8347, 0.7462], ["Al", 0.5855, 0.6238, 0.4979], ["O", 0.1225, 0.1146, 0.9818], ["O", 0.4401, 0.1256, 0.5795], ["O", 0.1908, 0.353, 0.8469], ["O", 0.7183, 0.7888, 0.636], ["O", 0.0689, 0.8486, 0.5668], ["Er", 0.7239, 0.6742, 0.6986], ["Al", 0.9828, 0.1027, 0.525], ["O", 0.5863, 0.5383, 0.7242], ["O", 0.4489, 0.7695, 0.9598], ["O", 0.2467, 0.2717, 0.6207], ["O", 0.6521, 0.4173, 0.8117], ["Al", 0.9768, 0.5918, 0.7677], ["Al", 0.9145, 0.151, 0.7909], ["Al", 0.3812, 0.8662, 0.9238], ["O", 0.3161, 0.9263, 0.5522], ["O", 0.7572, 0.0881, 0.9605], ["Al", 0.0198, 0.5393, 0.6742], ["O", 0.1169, 0.4969, 0.6284], ["O", 0.3835, 0.3767, 0.9842], ["O", 0.8424, 0.5379, 0.7441], ["O", 0.3727, 0.3628, 0.4374], ["Al", 0.6465, 0.3775, 0.865], ["O", 0.7512, 0.831, 0.7466], ["O", 0.3212, 0.1535, 0.7989], ["Al", 0.6565, 0.8786, 0.883], ["Al", 0.6482, 0.8664, 0.7894], ["Er", 0.9227, 0.7865, 0.6127], ["O", 0.7188, 0.6797, 0.4727], ["Al", 0.815, 0.0792, 0.6086], ["O", 0.0337, 0.721, 0.9539], ["Al", 0.0991, 0.5971, 0.928], ["Er", 0.3879, 0.9601, 0.8209], ["O", 0.4956, 0.844, 0.6006], ["O", 0.7339, 0.2963, 0.4871], ["Al", 0.582, 0.8851, 0.6471], ["O", 0.8451, 0.1207, 0.5562], ["O", 0.5817, 0.0064, 0.8077], ["O", 0.4563, 0.9929, 0.6551], ["O", 0.6251, 0.5655, 0.5492]]}, "structure_after_r2scan": {"lattice_angstrom": [[10.88, 0.0, 0.0], [0.0, 10.88, 0.0], [0.0, 0.0, 31.572]], "sites_fractional": [["Si", 0.9653, 0.9689, 0.4345], ["Si", 0.2593, 0.2753, 0.4292], ["Si", 0.021, 0.5292, 0.4272], ["Si", 0.2231, 0.7367, 0.4309], ["Si", 0.5081, 0.0234, 0.4332], ["Si", 0.7115, 0.2365, 0.4398], ["Si", 0.4692, 0.4748, 0.4244], ["Si", 0.7628, 0.7539, 0.4286], ["Si", 0.122, 0.3811, 0.3856], ["Si", 0.3669, 0.1246, 0.3892], ["Si", 0.1186, 0.8808, 0.3893], ["Si", 0.3645, 0.6272, 0.3874], ["Si", 0.6224, 0.3704, 0.3882], ["Si", 0.8637, 0.1281, 0.3962], ["Si", 0.6181, 0.8761, 0.3914], ["Si", 0.8705, 0.6213, 0.3849], ["Si", 0.9934, 0.2455, 0.3473], ["Si", 0.2469, 0.9996, 0.3452], ["Si", 0.9996, 0.7507, 0.3443], ["Si", 0.2493, 0.5006, 0.3426], ["Si", 0.4964, 0.2469, 0.3448], ["Si", 0.7484, 0.0004, 0.3473], ["Si", 0.4982, 0.7501, 0.3459], ["Si", 0.7461, 0.4941, 0.3441], ["Si", 0.125, 0.125, 0.3015], ["Si", 0.375, 0.375, 0.3015], ["Si", 0.125, 0.625, 0.3015], ["Si", 0.375, 0.875, 0.3015], ["Si", 0.625, 0.125, 0.3015], ["Si", 0.875, 0.375, 0.3015], ["Si", 0.625, 0.625, 0.3015], ["Si", 0.875, 0.875, 0.3015], ["Si", 0.0, 0.0, 0.2585], ["Si", 0.25, 0.25, 0.2585], ["Si", 0.0, 0.5, 0.2585], ["Si", 0.25, 0.75, 0.2585], ["Si", 0.5, 0.0, 0.2585], ["Si", 0.75, 0.25, 0.2585], ["Si", 0.5, 0.5, 0.2585], ["Si", 0.75, 0.75, 0.2585], ["Si", 0.125, 0.375, 0.2154], ["Si", 0.375, 0.125, 0.2154], ["Si", 0.125, 0.875, 0.2154], ["Si", 0.375, 0.625, 0.2154], ["Si", 0.625, 0.375, 0.2154], ["Si", 0.875, 0.125, 0.2154], ["Si", 0.625, 0.875, 0.2154], ["Si", 0.875, 0.625, 0.2154], ["Si", 0.0, 0.25, 0.1723], ["Si", 0.25, 0.0, 0.1723], ["Si", 0.0, 0.75, 0.1723], ["Si", 0.25, 0.5, 0.1723], ["Si", 0.5, 0.25, 0.1723], ["Si", 0.75, 0.0, 0.1723], ["Si", 0.5, 0.75, 0.1723], ["Si", 0.75, 0.5, 0.1723], ["Si", 0.125, 0.125, 0.1292], ["Si", 0.375, 0.375, 0.1292], ["Si", 0.125, 0.625, 0.1292], ["Si", 0.375, 0.875, 0.1292], ["Si", 0.625, 0.125, 0.1292], ["Si", 0.875, 0.375, 0.1292], ["Si", 0.625, 0.625, 0.1292], ["Si", 0.875, 0.875, 0.1292], ["Si", 0.0061, 0.995, 0.0871], ["Si", 0.2532, 0.2487, 0.0868], ["Si", 0.0026, 0.4985, 0.0842], ["Si", 0.2519, 0.7478, 0.0847], ["Si", 0.5026, 0.9991, 0.0836], ["Si", 0.7524, 0.249, 0.0853], ["Si", 0.5034, 0.4965, 0.0861], ["Si", 0.7485, 0.7541, 0.0862], ["Si", 0.1324, 0.3698, 0.042], ["Si", 0.3828, 0.1349, 0.0412], ["Si", 0.1302, 0.8755, 0.0404], ["Si", 0.3768, 0.6183, 0.0428], ["Si", 0.6276, 0.3721, 0.0407], ["Si", 0.884, 0.1218, 0.0458], ["Si", 0.6331, 0.8785, 0.0389], ["Si", 0.8789, 0.6358, 0.0431], ["Si", 0.0236, 0.2236, 0.0014], ["Si", 0.2389, 0.0281, 0.0008], ["Si", 0.9787, 0.7783, 0.9969], ["Si", 0.2739, 0.4745, 0.9985], ["Si", 0.4862, 0.2738, 0.9938], ["Si", 0.7827, 0.9948, 0.9982], ["Si", 0.5173, 0.7289, 0.0018], ["Si", 0.7341, 0.5274, 0.004], ["Er", 0.957, 0.7676, 0.5139], ["Al", 0.6716, 0.1177, 0.8353], ["O", 0.7904, 0.5071, 0.955], ["O", 0.7534, 0.83, 0.8335], ["Al", 0.917, 0.8457, 0.8245], ["Al", 0.5854, 0.4404, 0.5793], ["O", 0.3295, 0.1646, 0.7014], ["O", 0.7938, 0.2123, 0.6462], ["O", 0.55, 0.7978, 0.6926], ["Al", 0.3278, 0.2457, 0.7511], ["O", 0.241, 0.8305, 0.8119], ["O", 0.4268, 0.4326, 0.5961], ["O", 0.8641, 0.0802, 0.7217], ["O", 0.3107, 0.7075, 0.732], ["O", 0.5824, 0.2215, 0.8659], ["O", 0.6526, 0.2876, 0.5701], ["Al", 0.0822, 0.4716, 0.8551], ["Al", 0.3929, 0.9733, 0.6], ["Er", 0.5154, 0.4206, 0.6713], ["O", 0.9906, 0.4656, 0.4723], ["O", 0.9567, 0.2471, 0.5077], ["O", 0.2374, 0.0139, 0.6206], ["O", 0.2951, 0.9794, 0.9554], ["Al", 0.8761, 0.3852, 0.929], ["Al", 0.8078, 0.3699, 0.6283], ["O", 0.44, 0.98, 0.4756], ["Al", 0.5937, 0.4204, 0.7585], ["Er", 0.1183, 0.9733, 0.9149], ["O", 0.9926, 0.4751, 0.9028], ["O", 0.2006, 0.2604, 0.4781], ["O", 0.5173, 0.7911, 0.7841], ["O", 0.6934, 0.3305, 0.7191], ["O", 0.7656, 0.304, 0.9009], ["Al", 0.8859, 0.9238, 0.7407], ["Al", 0.8082, 0.2755, 0.5365], ["O", 0.6199, 0.6195, 0.9836], ["O", 0.4434, 0.3626, 0.7431], ["O", 0.5957, 0.0758, 0.7164], ["O", 0.9373, 0.3041, 0.7532], ["O", 0.2034, 0.3473, 0.7543], ["O", 0.8889, 0.8932, 0.9817], ["Al", 0.1932, 0.1769, 0.8309], ["Al", 0.0725, 0.3498, 0.4967], ["Er", 0.2841, 0.5157, 0.7326], ["Al", 0.0696, 0.3322, 0.7846], ["O", 0.0218, 0.9089, 0.7101], ["O", 0.8854, 0.3818, 0.5785], ["O", 0.0248, 0.851, 0.8657], ["O", 0.2717, 0.783, 0.4761], ["Al", 0.6695, 0.6084, 0.9256], ["O", 0.8762, 0.846, 0.4455], ["O", 0.9563, 0.29, 0.9625], ["Al", 0.2704, 0.4322, 0.6222], ["Al", 0.6676, 0.168, 0.9182], ["O", 0.0866, 0.159, 0.6761], ["O", 0.6583, 0.033, 0.6141], ["Al", 0.2281, 0.1515, 0.6544], ["Er", 0.6388, 0.7565, 0.5694], ["O", 0.9749, 0.6283, 0.5624], ["O", 0.2048, 0.5292, 0.9575], ["O", 0.5143, 0.7593, 0.5136], ["Al", 0.447, 0.7927, 0.7347], ["O", 0.9157, 0.9861, 0.6357], ["O", 0.6976, 0.7585, 0.9149], ["O", 0.1043, 0.648, 0.4441], ["O", 0.2451, 0.8241, 0.9003], ["O", 0.6091, 0.504, 0.8924], ["Al", 0.1662, 0.7705, 0.8561], ["Al", 0.0236, 0.4818, 0.5754], ["O", 0.0859, 0.5695, 0.7208], ["O", 0.8119, 0.8225, 0.5519], ["O", 0.3255, 0.4793, 0.6708], ["O", 0.9986, 0.9905, 0.4851], ["Al", 0.1708, 0.9632, 0.5718], ["O", 0.1468, 0.6143, 0.8715], ["O", 0.1302, 0.1065, 0.55], ["Al", 0.4432, 0.046, 0.7048], ["O", 0.5447, 0.2194, 0.9518], ["O", 0.5146, 0.5214, 0.4695], ["O", 0.9021, 0.4219, 0.6709], ["O", 0.7063, 0.0334, 0.8833], ["O", 0.6716, 0.4655, 0.6285], ["O", 0.2094, 0.0685, 0.8696], ["O", 0.9225, 0.9747, 0.7913], ["Al", 0.3868, 0.8559, 0.5051], ["O", 0.7891, 0.1827, 0.8088], ["O", 0.9175, 0.6684, 0.6631], ["Er", 0.2785, 0.2334, 0.5509], ["Al", 0.5698, 0.1706, 0.6022], ["Al", 0.8439, 0.3958, 0.7234], ["Al", 0.9812, 0.0491, 0.682], ["Al", 0.6771, 0.1868, 0.6897], ["O", 0.0262, 0.4892, 0.8029], ["O", 0.4888, 0.8997, 0.881], ["O", 0.9937, 0.7445, 0.7851], ["O", 0.1372, 0.398, 0.5459], ["O", 0.0652, 0.1683, 0.7962], ["O", 0.557, 0.2381, 0.6528], ["O", 0.3661, 0.9396, 0.7398], ["O", 0.6125, 0.1244, 0.4466], ["Er", 0.1743, 0.8372, 0.7493], ["Al", 0.5933, 0.627, 0.4962], ["O", 0.1194, 0.1133, 0.9805], ["O", 0.435, 0.124, 0.5767], ["O", 0.1535, 0.3343, 0.8412], ["O", 0.7144, 0.7898, 0.635], ["O", 0.0508, 0.8663, 0.5644], ["Er", 0.7235, 0.6803, 0.6968], ["Al", 0.9849, 0.0992, 0.5259], ["O", 0.5829, 0.5463, 0.7209], ["O", 0.4525, 0.7749, 0.9593], ["O", 0.2488, 0.2731, 0.6175], ["O", 0.6379, 0.4164, 0.8094], ["Al", 0.977, 0.5958, 0.7641], ["Al", 0.9094, 0.1454, 0.7771], ["Al", 0.3843, 0.8703, 0.9233], ["O", 0.3136, 0.9163, 0.5515], ["O", 0.7401, 0.0823, 0.9609], ["Al", 0.0144, 0.5441, 0.6702], ["O", 0.1119, 0.4989, 0.625], ["O", 0.3796, 0.3767, 0.9828], ["O", 0.8381, 0.5496, 0.7413], ["O", 0.3728, 0.3676, 0.4388], ["Al", 0.6425, 0.3742, 0.8628], ["O", 0.7582, 0.8288, 0.7439], ["O", 0.3241, 0.1507, 0.7966], ["Al", 0.6594, 0.8775, 0.882], ["Al", 0.6589, 0.8638, 0.7883], ["Er", 0.9143, 0.7932, 0.611], ["O", 0.7291, 0.6832, 0.4728], ["Al", 0.8113, 0.0814, 0.611], ["O", 0.0293, 0.7198, 0.9527], ["Al", 0.0938, 0.5946, 0.9267], ["Er", 0.4015, 0.9607, 0.8182], ["O", 0.4944, 0.8449, 0.6001], ["O", 0.7348, 0.2924, 0.4865], ["Al", 0.5808, 0.8908, 0.6461], ["O", 0.8505, 0.1212, 0.559], ["O", 0.5939, 0.0055, 0.8052], ["O", 0.4513, 0.9953, 0.6534], ["O", 0.6269, 0.5636, 0.5473]]}, "definitions": "The barrier for holes is the channel's valence edge less the insulator's, and that for electrons is the insulator's conduction edge less the channel's. By our own rule, the glass's valence edge passes over one filled level for every 20 anions, which in oxides usually puts it 0.2 to 0.7 eV under the highest, and with nitrogen can put it further. Its conduction edge passes over up to as many empty levels that are spread over fewer than ten atoms.", "run_times": ["r²SCAN and HSE06 on the channel's crystal in our DFT code (8 atoms): 26 s on 16 vCPUs (Intel Xeon).", "melt, quench and vibrations of the glass with PET-MAD, 6 runs (115 atoms): 2,138 to 3,420 s each on 4 vCPUs (AMD EPYC).", "r²SCAN relaxation of the glass in our DFT code, 6 runs (115 atoms): 118 to 234 s each on 16 vCPUs (AMD EPYC, Intel Xeon).", "levels of the glass in our DFT code, once with HSE06 and twice with dielectric-dependent PBE0, 6 runs (115 atoms): 159 to 412 s each on 16 vCPUs (AMD EPYC, Intel Xeon).", "melt and quench of the insulator on the channel with PET-MAD, 10 runs (229 atoms): 986 to 1,434 s each on 16 vCPUs (AMD EPYC).", "r²SCAN relaxation of the stack in our DFT code, 10 runs (229 atoms): 98 to 187 s each on 16 vCPUs (AMD EPYC, Intel Xeon)."]}